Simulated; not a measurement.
{"formula": "ScPd3Au3", "space_group": "R-3", "property": "Mössbauer parameters", "of": {"nucleus": "197Au"}, "method": {"name": "r²SCAN", "program": "dft", "known_error": "Those of linear gold(I) were 11 to 38% too small, and those of square-planar gold(III) up to 1.9 mm/s off, most of all where the measured one is near zero."}, "notes": ["Spin–orbit coupling is left out, which can move the gradients at and beside Au. In our tests it moved some heavy elements' by next to nothing, and Bi's in Bi₂Se₃ by over half."], "values": {"sites": {"Au": {"isomer_shift_mm_per_s": null, "quadrupole_splitting_mm_per_s": 1.15, "Vzz_1e21_V_per_m2": 10.7, "asymmetry": 0.28, "Vzz_axis": "at 50° to its shortest bond (to Pd)"}}}, "structure": {"cell": {"a": 7.544, "c": 14.144}, "sites": [["Sc", "6c", 0, 0, 0.237], ["Pd", "18f", 0.0466, 0.2391, 0.9182], ["Au", "18f", 0.0433, 0.2416, 0.4165]], "relaxed_in": "r²SCAN", "starting_structure": "a calculated one from the Alexandria database"}, "ground_state": {"method": "r²SCAN", "program": "dft", "energy_above_hull_meV_per_atom": 60, "magnetic_order": "none"}, "notes_on_the_results": {"notes": ["The parameters are for atoms at rest. Velocities are for the γ ray of 77.3 keV. The splitting has the sign of eQVzz, for the ground level's tabulated quadrupole moment Q of +547 mb (Stone, IAEA, INDC(NDS)-0833, 2021).", "At Au the isomer shift comes out as +1.77 mm/s.", "By Löwdin's projections in the DFT code, Au's d orbitals hold 9.71 electrons, and dxy + dx²−y² − (dxz + dyz)/2 − dz² is +0.03, with z along the axis of Vzz. These counts move charge from anions to cations, so they compare only between sites with like neighbours, and to about 0.03 electron. A positive imbalance makes Vzz more positive, but uneven p orbitals, which aren't counted, often outweigh it.", "The isomer shift is against a source in Pt, from the density at the nucleus by a straight line that is fitted to the measured shifts of 12 sites. It misses those by nearly a fifth of their range, so the shift isn't given as a value."]}, "run_times": {"this_property": ["r²SCAN single point with electric field gradients (14 atoms, 10×10×10 k-mesh): 22 s on 16 vCPUs (AMD EPYC).", "r²SCAN single point with electric field gradients on a coarser k-mesh as a check (14 atoms, 500 k-points): 72 s on 4 vCPUs (Intel Xeon).", "r²SCAN single point (14 atoms, 500 k-points): 18 s on 16 vCPUs (Intel Xeon).", "Together these used 15 vCPU-minutes."]}}